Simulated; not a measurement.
{"formula": "CaAu2", "space_group": "P6_3/mmc", "property": "plasma frequency and Fermi velocity", "method": {"name": "r²SCAN", "program": "The DFT code and BoltzTraP2 26.3.1", "known_error": "In our tests on 28 metals, its plasma frequencies missed the measured ones by 13% in the median and were mostly too high, most of all in the magnets Fe and FeSn, at 1.7 and 2.6 times the measured."}, "notes": ["BoltzTraP2 interpolated the bands from 2058 irreducible k-points. The sums over the Fermi surface are at 300 K, without spin–orbit coupling. The plasma frequency is Drude's, unscreened. All electrons are taken to have one mean free path λ, which isn't calculated. Correlations that make electrons heavier are left out."], "structure": {"cell": {"a": 4.677, "c": 7.157}, "sites": [["Ca", "2b", 0, 0, 0.25], ["Au", "4f", "1/3", "2/3", 0.027]], "relaxed_in": "r²SCAN", "starting_structure": "a calculated one from the Alexandria database"}, "values": {"plasma_frequency_eV": 5.35, "rms_fermi_velocity_1e5_m_per_s": 9.03, "resistivity_times_mean_free_path_1e-16_ohm_m2": 16.1, "lowest_plasma_frequency_eV": 4.62, "highest_plasma_frequency_eV": 5.68, "resistivity_times_mean_free_path_along_best_axis_1e-16_ohm_m2": 14.7, "resistivity_times_mean_free_path_along_worst_axis_1e-16_ohm_m2": 19.7}, "ground_state": {"method": "r²SCAN", "program": "dft", "energy_above_hull_meV_per_atom": 14, "magnetic_order": "none"}, "notes_on_the_results": {"notes": ["The plasma frequency is 5.68 eV in the ab plane and 4.62 along c, with a root mean square of 5.35. On their own k-mesh, these sums have 0.30 states per eV and atom at the Fermi level.", "The resistivity times λ is 14.7 × 10⁻¹⁶ Ω m² in the ab plane and 19.7 along c, with a harmonic mean of 16.1.", "The remaining notes are on the crystal's structure and ground state.", "The crystal lies 14 meV per atom above another structure of this formula, a measured one (COD 1510368) in space group Imma."]}, "run_times": {"this_property": ["r²SCAN single point with band energies, 2 runs (6 atoms, 486 k-points): 14 s (bands at 56 k-points) and 14 s (bands at 120 k-points) on 4 vCPUs (AMD EPYC).", "r²SCAN single point with band energies, 8 runs (6 atoms, 486 k-points): from 8 s (bands at 320 k-points) to 13 s (bands at 1,029 k-points) on 16 vCPUs (AMD EPYC), summing to 78 s.", "BoltzTraP2, band interpolation and Boltzmann transport, 5 runs (6 atoms, 4 bands): from 8 s (120 irreducible k-points) to 39 s (2,058 irreducible k-points) on 4 vCPUs (Intel Xeon), summing to 81 s.", "Together these used 28 vCPU-minutes."]}}